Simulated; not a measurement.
{"formula": "Nd2O2(CO3)", "space_group": "Cmcm", "property": "relaxed structure and formation energy", "method": {"name": "r²SCAN", "program": "our DFT code", "known_error": "On compounds of trivalent lanthanides with 4f in the core in our tests, it missed measured volumes by 1.5% and five formation enthalpies by 0.1 eV per atom on average. Its competing phases and elements may have used any of our builds. Put on one zero, their energies agreed within 0.13 meV per atom in nine of ten, but about one magnetic run in fifty ended in another state."}, "notes": ["A learned potential took the relaxation's first steps, and DFT finished it. No distortion of lower symmetry was looked for, except any that an order of spins or orbitals brings, so the crystal may be unstable against one.", "The hull is built from a list of measured and predicted phases of these elements, in the same method. Most of those were relaxed by a learned potential and then loosely by DFT, which in a few left the potential's cell as it was.", "A label such as O1 counts that element's sites, in the structure's order.", "The formation energy is relative to double hcp Nd, graphite and O₂ molecules.", "The relaxed crystal is itself among the listed phases, one from the Materials Project.", "Nd is calculated as trivalent, with its 4f electrons held in the core, so their moment and levels are left out. Its PAW file is pslibrary's, regenerated with an added f projector that was set by agreement with VASP.", "Holding 4f in the core leaves false steps in formation energy from one lanthanide to the next. In our tests against measurement, and relative to La₂O₃, the sesquioxides in plain r²SCAN are bound too weakly by 0.4 eV for each Pr, 0.25 for Nd and 0.1 for Sm, and too strongly by up to 0.1 for Tb to Er and 0.2 for Tm. Gd's and Lu's, with 4f in the valence, are 0.15 and 0.2 too weak on that scale. The steps are smaller in alloys. The energy above the hull mostly cancels these steps. A frozen 4f shell overstates the lanthanides' contraction. In our r²SCAN tests against measured cells, insulators' volumes were typically 2% too large with Pr or Nd and 1 to 2% too small with Dy to Tm, against 0.5% too large with Y, La or Lu.", "The gap in r²SCAN is usually too narrow, but the 4f levels that are left out, above all Pr's and Tb's, can really lie inside a wide gap, and make the real one narrower still."], "structure": {"cell": {"a": 3.928, "b": 7.062, "c": 15.689}, "sites": [["Nd", "8f", 0, 0.1646, 0.095], ["C", "4c", 0, 0.428, 0.25], ["O", "4c", 0, 0.2479, 0.25], ["O", "8f", 0, 0.1644, 0.5579], ["O", "8f", 0, 0.4854, 0.6776]], "relaxed_in": "r²SCAN", "before_relaxation": {"source": "a calculated one from the Materials Project", "space_group": "Cmcm", "cell": {"a": 3.922, "b": 7.05, "c": 15.688}, "sites": [["Nd", "8f", 0, 0.1644, 0.0949], ["C", "4c", 0, 0.4274, 0.25], ["O", "4c", 0, 0.2462, 0.25], ["O", "8f", 0, 0.1645, 0.5578], ["O", "8f", 0, 0.4859, 0.6772]]}}, "values": {"formation_energy_eV_per_atom": -2.974, "energy_above_hull_meV_per_atom": 0, "band_gap_eV": 4.42, "gap_is_direct": true, "least_direct_gap_eV": 4.42, "density_g_per_cm3": 5.81, "volume_Å3_per_atom": 13.6, "magnetic_order_without_4f_moments": "none", "dimensions_of_bonding": 3, "is_polar": false, "nearest_neighbours_Å": {"C–O": 1.27, "Nd–O": 2.38}, "neighbours": {"Nd": "8 O at 2.38 to 2.79 Å [distorted NdO₈ cube]", "C": "3 O (1 at 1.27 and 2 at 1.29 Å)", "O1": "1 C at 1.27 Å and 2 Nd at 2.50 Å", "O2": "4 Nd (2 at 2.38, 1 at 2.39 and 1 at 2.40 Å)", "O3": "1 C at 1.29 Å and 3 Nd (2 at 2.58 and 1 at 2.79 Å)"}, "shortest_distances_of_other_pairs_Å": {"Nd–C": 3.06, "Nd–Nd": 3.77}, "lowest_mixture_of_other_formulas": [{"formula": "Nd2(CO3)3", "space_group": "I2_13", "share_of_atoms": 0.583, "formation_energy_eV_per_atom": -2.423, "structure_is_by_analogy": true}, {"formula": "Nd2O3", "space_group": "Ia-3", "share_of_atoms": 0.417, "formation_energy_eV_per_atom": -3.616, "structure_is_from": "the Materials Project"}], "energy_above_that_mixture_meV_per_atom": -54}, "measured": ["Measured on Nd2O2CO3 (P63/mmc): density 5890 kg/m³."], "notes_on_the_results": {"notes": ["Through its 8 O, Nd shares edges with 9 Nd and 1 C, and corners with 1 Nd and 2 C. Through its 3 O, C shares edges with 2 Nd, and corners with 4 Nd.", "Another structure of this formula, one built by analogy with a form of Dy₂CO₅, in space group Ama2, lies 1 meV per atom above the crystal, which counts as a tie, and has nearly the same volume.", "No moments survive from a start with parallel spins.", "The band gap is direct, at a point near k = (0.3, 1, 0). Here k is in the reciprocal axes of the conventional cell."]}, "run_times": {"relaxation_and_ground_state": ["The learned potential PET-OMat, first guess at the structure, which DFT may not use (16 atoms): 14 s on 4 vCPUs (AMD EPYC).", "Our DFT code, r²SCAN single point, 2 runs (16 atoms): 9 s (48 k-points, spin-polarised) and 9 s (192 k-points) on 4 vCPUs.", "Our DFT code, r²SCAN relaxation (16 atoms, 48 k-points, 6 steps): 21 s on 4 vCPUs (Intel Xeon Platinum 8259CL).", "Our DFT code, r²SCAN single point with band energies, 3 runs (16 atoms, 48 k-points): from 7 s (bands at 21 k-points) to 15 s (bands at 14 k-points) on 4 vCPUs, summing to 35 s.", "Together these used 5.9 vCPU-minutes."]}}